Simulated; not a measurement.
{"formula": "Cs2MgCdBr6", "space_group": "R-3m", "property": "relaxed structure and formation energy", "method": {"name": "r²SCAN+rVV10", "program": "dft"}, "notes": ["A learned potential took the relaxation's first steps, and DFT finished it. No distortion of lower symmetry was looked for, except any that an order of spins or orbitals brings, so the crystal may be unstable against one.", "The hull is built from a list of measured and predicted phases of these elements, in the same method. Most of those were relaxed by a learned potential and then loosely by DFT, which in a few left the potential's cell as it was.", "A label such as Cs1 counts that element's sites, in the structure's order.", "The formation energy is relative to bcc Cs, hcp Mg, hcp Cd and solid Br₂.", "Our list of phases has no other structure of this formula, so none was compared.", "The gap of a halide in r²SCAN+rVV10 is typically 25 to 35% too narrow, by our tests."], "structure": {"cell": {"a": 7.65, "c": 38.411}, "sites": [["Cs", "6c", 0, 0, 0.1245], ["Cs", "6c", 0, 0, 0.2911], ["Mg", "3a", 0, 0, 0], ["Mg", "3b", 0, 0, 0.5], ["Cd", "6c", 0, 0, 0.4139], ["Br", "18h", 0.1634, 0.8366, 0.4588], ["Br", "18h", 0.163, 0.837, 0.0401]], "relaxed_in": "r²SCAN+rVV10", "before_relaxation": {"source": "a calculated one from the Alexandria database", "space_group": "R-3m", "cell": {"a": 7.851, "c": 39.337}, "sites": [["Cs", "6c", 0, 0, 0.124], ["Cs", "6c", 0, 0, 0.2917], ["Mg", "3a", 0, 0, 0], ["Mg", "3b", 0, 0, 0.5], ["Cd", "6c", 0, 0, 0.4136], ["Br", "18h", 0.1596, 0.8404, 0.4587], ["Br", "18h", 0.1624, 0.8376, 0.0399]]}}, "values": {"formation_energy_eV_per_atom": -1.69, "energy_above_hull_meV_per_atom": 12, "cohesive_energy_eV_per_atom": 3.05, "band_gap_eV": 3.07, "gap_is_direct": true, "least_direct_gap_eV": 3.07, "density_g_per_cm3": 4.51, "volume_Å3_per_atom": 32.45, "magnetic_order": "none", "dimensions_of_bonding": 3, "is_polar": false, "nearest_neighbours_Å": {"Mg–Br": 2.65, "Cd–Br": 2.74, "Cs–Br": 3.83}, "neighbours": {"Cs1 and Cs2": "12 Br at 3.83 to 3.91 Å", "Mg1": "6 Br at 2.65 Å [MgBr₆ octahedron]", "Mg2": "6 Br at 2.68 Å [MgBr₆ octahedron]", "Cd": "6 Br (3 at 2.74 and 3 at 2.77 Å) [CdBr₆ octahedron, angles 85 to 92°]", "Br1 and Br2": "1 Mg at 2.65 to 2.68 Å, 1 Cd at 2.74 to 2.77 Å and 4 Cs at 3.83 to 3.91 Å"}, "shortest_distances_of_other_pairs_Å": {"Mg–Cd": 3.31}, "lowest_mixture_of_other_formulas": [{"formula": "CsCdBr3", "space_group": "P6_3/mmc", "share_of_atoms": 0.5, "formation_energy_eV_per_atom": -1.498, "structure_is_from": "the Materials Project"}, {"formula": "CsMgBr3", "space_group": "P6_3/mmc", "share_of_atoms": 0.5, "formation_energy_eV_per_atom": -1.908, "structure_is_from": "the Materials Project"}], "energy_above_that_mixture_meV_per_atom": 12}, "notes_on_the_results": {"notes": ["Through its 6 Br, Mg1 shares corners with 6 Cd. Through its 6 Br, Mg2 shares faces with 2 Cd. Through its 6 Br, Cd shares a face with 1 Mg, and corners with 3 Mg. That count leaves out Cs.", "No moments survive from a start with parallel spins.", "The band gap is direct, at Γ."], "on_the_method": {"known_error": "On compounds with a large volume per atom in our tests, it missed measured formation enthalpies by 0.06 eV per atom and volumes by 1.7% on average. Its competing phases and elements may have used any of our builds. Put on one zero, their energies agreed within 0.13 meV per atom in nine of ten, but about one magnetic run in fifty ended in another state."}}, "run_times": {"relaxation_and_ground_state": ["The learned potential PET-MAD, first guess at the structure, which DFT may not use (20 atoms): 12 s on 4 vCPUs (AMD EPYC).", "r²SCAN+rVV10 single point (20 atoms, 16 k-points, spin-polarised): 39 s on 4 vCPUs (Intel Xeon).", "r²SCAN+rVV10 single point (20 atoms, 64 k-points): 9 s on 16 vCPUs (Intel Xeon).", "r²SCAN+rVV10 relaxation (20 atoms, 16 k-points, 6 steps): 11 s on 16 vCPUs (Intel Xeon).", "r²SCAN+rVV10 single point with band energies (20 atoms, 25 k-points, bands at 26 k-points): 20 s on 16 vCPUs (Intel Xeon).", "r²SCAN+rVV10 single point with band energies (20 atoms, 25 k-points, bands at 3 k-points): 21 s on 4 vCPUs (Intel Xeon).", "Together these used 15 vCPU-minutes."]}}